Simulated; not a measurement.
{"formula": "Cu2MgI4", "space_group": "P-42m", "property": "spin–orbit splittings at the band edges", "method": {"name": "r²SCAN with spin–orbit coupling", "program": "dft", "known_error": "In our tests on 11 semiconductors with no atom heavier than tellurium, r²SCAN's split-off energies were typically 5% under the measured ones (in Carrier and Wei, arXiv:cond-mat/0403409), while its gaps are usually too narrow, and its spin splittings have had only one test against measurement (Sakano et al., arXiv:1205.3005)."}, "notes": ["The bands, and so the gap, were made self-consistent with spin–orbit coupling, with no atom moved.", "The remaining notes are on the crystal's structure and ground state.", "r²SCAN binds monovalent Cu in halides too weakly against divalent Cu and the metal, by 0.3 to 0.5 eV for each Cu atom in our tests against measurement. So it makes the real CuCl, CuBr and CuI unstable, and halides with less Cu too stable.", "r²SCAN+rVV10 puts Cu's and Ag's filled d levels too high, so such a compound's gap is typically 1 to 2 eV too narrow, and can close.", "With spin–orbit coupling a gap in r²SCAN+rVV10 is usually too narrow, so it needn't be nearer the real one than the gap without."], "structure": {"cell": {"a": 6.065, "c": 6.031}, "sites": [["Cu", "2e", 0.5, 0, 0], ["Mg", "1b", 0.5, 0.5, 0.5], ["I", "4n", 0.2364, 0.2364, 0.2457]], "relaxed_in": "r²SCAN+rVV10", "starting_structure": "a calculated one from the Alexandria database"}, "values": {"r²SCAN_gap_without_the_coupling_eV": 2.47, "r²SCAN_gap_with_the_coupling_eV": 2.35, "valence_top_at": "Γ", "conduction_bottom_at": "Γ", "valence_split_off_energy_eV": 0.34, "valence_spin_splitting_meV": 0, "valence_spin_splitting_coefficient_α_eV_Å": 0.1, "conduction_spin_splitting_meV": 0, "conduction_spin_splitting_coefficient_α_eV_Å": "under 0.05"}, "ground_state": {"method": "r²SCAN+rVV10", "program": "dft", "energy_above_hull_meV_per_atom": 56, "magnetic_order": "none"}, "notes_on_the_results": {"notes": ["Without the coupling, the valence edge at Γ has three levels within 74 meV. With it, the second pair of levels there lies 29 meV lower than the first, and the third 363 meV lower. That fits one threefold level which the crystal field has split, with a split-off energy of 343 meV, though the levels' orbitals weren't examined.", "Without the coupling, the conduction edge isn't a threefold level that lies clear of the other bands, so it gets no split-off energy.", "Spins at the valence edge: the band's two branches lie within 1 meV of each other. Near Γ they part by 2αk, with a linear coefficient α of 0.10 eV Å across [0 0 1] and next to nothing along it. The two branches carry next to no spin.", "Spins at the conduction edge: the band's two branches lie within 1 meV of each other. Near Γ they have no splitting that is linear in k, or one with a coefficient under 0.05 eV Å. The fit gives about 0.015, which is too small to be resolved here."]}, "run_times": {"this_property": ["r²SCAN single point, 2 runs (7 atoms): 14 s (48 k-points) and 34 s (180 k-points) on 4 vCPUs (Intel Xeon).", "r²SCAN single point with band energies, 2 runs (7 atoms, 48 k-points): 12 s (bands at 3 k-points) and 31 s (bands at 54 k-points) on 4 vCPUs (Intel Xeon).", "r²SCAN+SOC single point with band energies (7 atoms, 48 k-points, with a search for the band edges over many further k-points): 32 s on 16 vCPUs (Intel Xeon).", "Together these used 15 vCPU-minutes."]}}